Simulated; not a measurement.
{"formula": "Y2MnO4(AsO4)", "space_group": "I-4m2", "property": "magnetic ordering temperature, exchange couplings and magnons", "method": {"name": "r²SCAN+U (U = 1.7 eV on Mn) fit to collinear orders' energies, with a classical Monte Carlo", "program": "The DFT code and UppASD 6.0.2", "known_error": "On oxides and fluorides with a U it was mostly too low, and came within a quarter of the measured ordering temperature for 7 of 9 in our first test but only 1 of 11 in a second, where it gave 0.1 to 2 times the measured one, and it was far too high for a ferromagnetic iodide."}, "notes": ["These values belong to the calculated collinear order, which may well not be the real one, and another order would have others.", "The couplings are from the energies of collinear orders, with the relaxed crystal held. 6 runs were made, in cells of up to 24 atoms. The k-meshes have 30 to 36 points.", "They are fitted to E = −Σ J e·e over pairs of unit vectors, so a positive J favours parallel spins. There are 3 couplings, out to 7.1 Å, which take in those of longer bonds. They have as many terms as there are energies, so nothing tests the fit.", "The model leaves out anisotropy, which can hold a collinear order against a small gain.", "The Curie–Weiss temperature is much rougher than an ordering temperature, and can have the wrong sign where couplings compete.", "A coupling's neighbours are the number of such pairs that an atom of its first site has, on average.", "With the same couplings, quantum spins S would have mean-field and Curie–Weiss temperatures (S + 1)/S times as large as these classical ones.", "With a U the couplings and magnons may still be too strong. Classical spins order too low, which can hide that in the temperature.", "The remaining notes are on the crystal's structure and ground state.", "In our tests on oxides, the gap in r²SCAN with a U missed measured ones by 0.5 eV on average, and was about as often too wide as too narrow.", "r²SCAN+U can choose the wrong magnetic order, or give one to a crystal that really has none."], "caution": "Some of these results are doubtful; see the notes after them.", "values": {"neel_temperature_K": null, "mean_field_temperature_K": null, "curie_weiss_temperature_K": -3.9, "model_keeps_the_order": false, "magnon_bandwidth_meV": null, "mean_spins_with_what_they_induce_μB": {"Mn": 2.0}, "chief_couplings": [{"pair": "Mn–Mn", "distance_Å": 5.91, "neighbours": 8, "spins": "half opposed", "J_meV": -0.08}, {"pair": "Mn–Mn", "distance_Å": 6.26, "neighbours": 2, "spins": "opposed", "J_meV": -0.27}, {"pair": "Mn–Mn", "distance_Å": 7.09, "neighbours": 4, "spins": "half opposed", "J_meV": 0.04}]}, "structure": {"cell": {"a": 7.086, "c": 6.256}, "sites": [["Y", "2a", 0, 0, 0], ["Y", "2c", 0, 0.5, 0.25], ["Mn", "2b", 0, 0, 0.5], ["As", "2d", 0, 0.5, 0.75], ["O", "8i", 0.1812, 0, 0.6748], ["O", "8i", 0.3189, 0, 0.0749]], "relaxed_in": "r²SCAN+U (U = 1.7 eV on Mn)", "starting_structure": "a calculated one, made by putting other elements into a structure from the Materials Project or the Crystallography Open Database and relaxing it with the learned potential PET-OMat"}, "ground_state": {"method": "r²SCAN+U", "program": "dft", "energy_above_hull_meV_per_atom": 67, "magnetic_order": "antiferromagnetic"}, "notes_on_the_results": {"notes": ["All of one atom's couplings add up to: Mn +0.54 meV. In such a sum each counts as positive where it favours this order. In the model, parallel spins lie 0.78 meV per spin above this order, with the structure held.", "Cooled in UppASD, the model ends in a spiral or canted state, 0.12 meV per spin below this order. That gain is 30.6% of the cooled state's energy. In that state the Mn–Mn pairs at 5.91 Å that are parallel in this order have a mean cosine of −0.31, and the Mn–Mn pairs at 5.91 Å that are opposed in this order have a mean cosine of −0.31.", "In a classical Monte Carlo (UppASD) the cooled state orders at 1.7 K, against 3.0 K in mean field. Since that state isn't the collinear order that was calculated, neither of its temperatures is given as a value."]}, "run_times": {"this_property": ["r²SCAN+U single point, 6 runs (24 atoms, spin-polarised): from 25 s (36 k-points) to 41 s (30 k-points) on 4 vCPUs (AMD EPYC), summing to 3.1 min.", "UppASD, classical Heisenberg Monte Carlo temperature scan with the model's ground state (2 spins and 14 couplings per cell, supercells of some thousands of spins): 56 s on 16 vCPUs (AMD EPYC).", "Together these used 28 vCPU-minutes."]}}